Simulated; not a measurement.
{"formula": "CuZn2(AsO4)2", "space_group": "P-1", "property": "relaxed structure and formation energy", "method": {"name": "r²SCAN", "program": "dft", "known_error": "On oxides and halides in our tests, it missed measured formation enthalpies by 0.07 eV per atom and volumes by 1% on average. Its competing phases and elements may have used any of our builds. Put on one zero, their energies agreed within 0.13 meV per atom in nine of ten, but about one magnetic run in fifty ended in another state."}, "notes": ["A learned potential took the relaxation's first steps, and DFT finished it. No distortion of lower symmetry was looked for, except any that an order of spins or orbitals brings, so the crystal may be unstable against one.", "The hull is built from a list of measured and predicted phases of these elements, in the same method. Most of those were relaxed by a learned potential and then loosely by DFT, which in a few left the potential's cell as it was.", "In our tests the cohesive energies of 22 transition metals missed by 0.4 eV per atom on average, and a compound carries its elements' errors in proportion.", "A label such as O1 counts that element's sites, in the structure's order.", "The formation energy is relative to fcc Cu, hcp Zn, black As (not its usual form) and O₂ molecules.", "Our list of phases has no other structure of this formula, so none was compared.", "Its gap is called direct or indirect in the zone of the magnetic cell, which is twice as large as the crystal's primitive cell and folds its bands.", "r²SCAN can choose the wrong magnetic order, or give one to a crystal that really has none."], "caution": "Some of these results are doubtful; see the notes after them.", "structure": {"cell": {"a": 5.072, "b": 5.303, "c": 6.69, "alpha": 69.7, "beta": 86.91, "gamma": 67.95}, "sites": [["Cu", "1a", 0, 0, 0], ["Zn", "2i", 0.2707, 0.2364, 0.3132], ["As", "2i", 0.3639, 0.3602, 0.7752], ["O", "2i", 0.1319, 0.6985, 0.6521], ["O", "2i", 0.2329, 0.2073, 0.0068], ["O", "2i", 0.3164, 0.6284, 0.1666], ["O", "2i", 0.4096, 0.1543, 0.6215]], "relaxed_in": "r²SCAN", "before_relaxation": {"source": "a measured one from the Crystallography Open Database", "space_group": "P-1", "cell": {"a": 5.092, "b": 5.304, "c": 6.695, "alpha": 69.84, "beta": 86.74, "gamma": 67.91}, "sites": [["Cu", "1a", 0, 0, 0], ["Zn", "2i", 0.2697, 0.2357, 0.3143], ["As", "2i", 0.3647, 0.362, 0.7761], ["O", "2i", 0.1336, 0.7014, 0.6554], ["O", "2i", 0.233, 0.2079, 0.0045], ["O", "2i", 0.3162, 0.629, 0.1668], ["O", "2i", 0.4082, 0.1571, 0.6212]]}}, "values": {"formation_energy_eV_per_atom": -1.396, "energy_above_hull_meV_per_atom": 0, "cohesive_energy_eV_per_atom": 4.11, "band_gap_eV": 1.81, "gap_is_direct": false, "least_direct_gap_eV": 1.84, "density_g_per_cm3": 5.03, "volume_Å3_per_atom": 11.99, "magnetic_order": "antiferromagnetic", "kind_of_order_is_decided_in_this_method": true, "net_moment_μB_per_formula_unit": 0.0, "dimensions_of_bonding": 3, "is_polar": false, "nearest_neighbours_Å": {"As–O": 1.67, "Cu–O": 1.9, "Zn–O": 1.95}, "neighbours": {"Cu": "4 O (2 at 1.90 and 2 at 2.00 Å) [CuO₄ square]", "Zn": "5 O at 1.95 to 2.13 Å [distorted ZnO₅ trigonal bipyramid]", "As": "4 O at 1.67 to 1.72 Å [AsO₄ tetrahedron]", "O1": "1 As at 1.67 Å and 1 Zn at 1.95 Å (As–O–Zn 116°)", "O2 and O3": "1 As at 1.71 to 1.72 Å, 1 Cu at 1.90 to 2.00 Å and 1 Zn at 2.06 to 2.13 Å", "O4": "1 As at 1.69 Å and 2 Zn at 2.01 and 2.06 Å"}, "shortest_distances_of_other_pairs_Å": {"Zn–Zn": 3.14, "Cu–Zn": 3.36}, "lowest_mixture_of_other_formulas": [{"formula": "Zn3(AsO4)2", "space_group": "P2_1/c", "share_of_atoms": 0.667, "formation_energy_eV_per_atom": -1.529, "structure_is_from": "the Materials Project"}, {"formula": "Cu3(AsO4)2", "space_group": "P-1", "share_of_atoms": 0.333, "formation_energy_eV_per_atom": -1.077, "structure_is_from": "the Materials Project"}], "energy_above_that_mixture_meV_per_atom": -17}, "measured": ["Measured at an unlisted temperature: a = 5.092 Å, b = 5.304 Å, c = 6.695 Å, α = 69.84°, β = 86.74° and γ = 67.91° (TMPM. Tschermaks Mineralogische und Petrographische Mitteilungen 26, 167, 1979; COD 1524665). The relaxed volume is 0.6% smaller. In the measured cell, the relaxed fractional coordinates put every atom within 0.04 Å of its measured place.", "Measured: density 5.1 g/cm³ (stranskiite, single crystal, from X-ray cell).", "Measured: density 5.23 g/cm³ (stranskiite, single crystal, measured specific gravity).", "Measured: density 5.23 g/cm³ (stranskiite).", "Measured: volume 12.06 Å³/atom (diffraction).", "Measured: volume 12.04 Å³/atom (diffraction)."], "notes_on_the_results": {"notes": ["Through its 4 O, Cu shares corners with 4 Zn and 4 As. Through its 5 O, Zn shares an edge with 1 Zn, and corners with 2 Cu and 5 As. Through its 4 O, As shares corners with 2 Cu and 5 Zn.", "The relaxed crystal is itself among the listed phases, one from the Materials Project, and the Materials Project or the COD lists a sample in its space group.", "Without a U, the gap in r²SCAN of a compound with moments on an open d shell can be several times too narrow."]}, "run_times": {"relaxation_and_ground_state": ["r²SCAN single point, 5 runs (13 atoms): from 10 s (75 k-points, light settings) to 19 s (75 k-points, spin-polarised) on 4 vCPUs (AMD EPYC), summing to 67 s.", "r²SCAN single point, 11 runs (spin-polarised): from 6 s (26 atoms, 36 k-points, light settings) to 25 s (26 atoms, 160 k-points) on 16 vCPUs, summing to 2.0 min.", "r²SCAN relaxation (13 atoms, 75 k-points, spin-polarised, 5 steps): 13 s on 16 vCPUs (AMD EPYC).", "r²SCAN single point with band energies, 2 runs (26 atoms, 160 k-points, spin-polarised): 34 s (bands at 38 k-points) and 46 s (bands at 129 k-points) on 16 vCPUs (AMD EPYC).", "Together these used 62 vCPU-minutes."]}}